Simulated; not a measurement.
{"formula": "YZr5Si5O20(PO4)", "space_group": "C222", "property": "effective masses", "method": {"name": "r²SCAN without spin–orbit coupling or phonons, as the bare bands' conductivity masses, averaged over each edge's carriers at 300 K", "program": "The DFT code and BoltzTraP2 26.3.1"}, "notes": ["A carrier's mass is the harmonic mean over directions.", "The distance to the next band is the least at one k-point, among the states within 0.1 eV of the edge.", "A density-of-states mass gives the effective density of states at 300 K, and can lie under the conductivity mass where a band isn't parabolic.", "Values are capped at 50 mₑ. A heavier mass is only rough, and the interpolation's noise can make it far too light.", "The calculated cell is nearly 6 copies of a smaller one. That folds the bands, so the next band can be the same one, brought from another wavevector.", "The remaining notes are on the crystal's structure and ground state.", "The gap in r²SCAN is typically 20 to 30% too narrow, by our tests."], "caution": "Some of these results are doubtful; see the notes after them.", "structure": {"cell": {"a": 5.97, "b": 9.443, "c": 28.424}, "sites": [["Y", "4k", 0.25, 0.25, 0.5861], ["Zr", "2a", 0, 0, 0], ["Zr", "2c", 0.5, 0, 0.5], ["Zr", "4i", 0, 0, 0.3281], ["Zr", "4j", 0, 0.5, 0.1643], ["Zr", "4k", 0.25, 0.25, 0.2461], ["Zr", "4k", 0.25, 0.25, 0.9179], ["Si", "2b", 0, 0.5, 0], ["Si", "2d", 0, 0, 0.5], ["Si", "4i", 0, 0, 0.164], ["Si", "4j", 0, 0.5, 0.3279], ["Si", "4k", 0.25, 0.25, 0.0821], ["Si", "4k", 0.25, 0.25, 0.7533], ["P", "4k", 0.25, 0.25, 0.4145], ["O", "8l", 0.0703, 0.1577, 0.7231], ["O", "8l", 0.0707, 0.1583, 0.0518], ["O", "8l", 0.0707, 0.3417, 0.1124], ["O", "8l", 0.0715, 0.3415, 0.7838], ["O", "8l", 0.0909, 0.3405, 0.4448], ["O", "8l", 0.0921, 0.1597, 0.3841], ["O", "8l", 0.1783, 0.4061, 0.2976], ["O", "8l", 0.1792, 0.0916, 0.1943], ["O", "8l", 0.1795, 0.0917, 0.8662], ["O", "8l", 0.1793, 0.4083, 0.9697], ["O", "8l", 0.186, 0.0892, 0.5298], ["O", "8l", 0.1864, 0.4131, 0.6425]], "relaxed_in": "r²SCAN", "starting_structure": "a calculated one from the Materials Project"}, "values": {"electron_mass_mₑ": 8.2, "electron_masses_by_direction_mₑ": {"along a": 4.9, "along b": 6.1, "along c": "over 50"}, "electron_density_of_states_mass_mₑ": 3.7, "effective_density_of_conduction_states_at_300_K_per_cm3": 1.8e+20, "distance_to_the_next_conduction_band_eV": 0.28, "hole_mass_mₑ": 5.2, "hole_masses_by_direction_mₑ": {"along b": 2.2, "along a": 8.4, "along c": "over 50"}, "hole_density_of_states_mass_mₑ": 3.4, "effective_density_of_valence_states_at_300_K_per_cm3": 1.6e+20, "distance_to_the_next_valence_band_eV": 0.08}, "ground_state": {"method": "r²SCAN", "program": "dft", "energy_above_hull_meV_per_atom": 18, "magnetic_order": "none"}, "notes_on_the_results": {"notes": ["Electrons: 4.90 mₑ along a, 6.12 along b and over 100000 along c, with a harmonic mean of 8.16. Their density-of-states mass, with all bands and valleys, is 3.69 mₑ. At the edge's own wavevector, the next band lies 0.34 eV higher. Among the states within 0.1 eV of the edge, that vertical distance falls to about 0.28 eV.", "Holes: 2.22 mₑ along b, 8.45 along a and over 85 along c, with a harmonic mean of 5.17. Their density-of-states mass, with all bands and valleys, is 3.43 mₑ. At the edge's own wavevector, the next band lies 0.14 eV lower. Among the states within 0.1 eV of the edge, that vertical distance falls to about 0.08 eV."], "on_the_method": {"known_error": "We have no test on bands as narrow as its electrons' and holes', whose masses depend strongly on the functional, and whose real carriers often hop as small polarons."}}, "run_times": {"this_property": ["r²SCAN single point with band energies, 6 runs (72 atoms, 16 k-points): from 21 s (bands at 1 k-point) to 8.8 min (bands at 320 k-points) on 16 vCPUs, summing to 20 min.", "BoltzTraP2, band interpolation and Boltzmann transport (72 atoms, 15 bands, 141 irreducible k-points): 5 s on 4 vCPUs (AMD EPYC).", "Together these used 5.3 vCPU-hours."]}}